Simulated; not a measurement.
{"conductor": "Nb (bcc)", "space_group": "Im-3m (229)", "shape": "a free-standing (111) film", "atoms_in_the_bare_cut's_repeat": "Nb5", "nominal_thickness_nm_at_r²SCAN's_lattice": 0.48, "series": ["The (111) films of Nb (bcc)"], "about": "The ballistic conductance counts the channels that are open along the current, with the atoms at rest. It's the most that this perfect periodic structure could pass, with ideal contacts, and isn't a resistivity: a real line conducts far less once it's longer than a mean free path, and roughness can scatter its surface's states most.", "method": "Plane-wave PAW DFT in VASP, in r²SCAN, PBEsol, RPBE and PBEsol+SOC, at 450 eV, with the datasets Nb_pv, about 15 Å of vacuum and no dipole correction. The structure is r²SCAN's, and in PBEsol and RPBE it's scaled evenly to that method's own bulk volume, without being relaxed again. PBEsol+SOC adds spin–orbit coupling to PBEsol's converged potential, without further self-consistency. The self-consistent run, which gives the work function, has a Gaussian smearing of 0.06 eV, and k-points that span 60 Å or more. In its fixed potential we took the bands and their slopes at 488 k-points in r²SCAN, on a mesh that is 3 times as fine near the Fermi level. Our own script then continued each level linearly across its cell of that mesh, found the chemical potential at 300 K, and averaged the number of open channels over the electrons' energies. The bulk's values are calculated likewise, along the same direction. The nominal thickness is that of a layer that holds the conductor's atoms at the bulk's mean volume for an atom. The excess energy is at 0 K, over as much of the bulk crystal as its atoms make. 1 fΩ m² is 10⁻¹⁵ Ω m², and one quantum is 77.5 µS.", "structure_found_by": "It's a flat cut through the crystal. It keeps r²SCAN's bulk lattice along its plane, in the shortest repeat. PBEsol relaxed all its atoms, both as cut and from a shaken start with no symmetry. The shaken one ended no lower, to within 4 meV, so r²SCAN then relaxed the other. Longer repeats and other packings weren't searched, so it needn't be the lowest form, and a real film might reconstruct or break up. r²SCAN's relaxation has 0.1 eV of smearing, and k-points that span 40 Å or more. With those it also tried a start with parallel moments and one with mixed signs. No moment of 0.1 μB stayed that lowers the cell by 3 meV. r²SCAN's final run at that structure had no spin and a conductance along [10-1] of 0.644 per fΩ m². Another start ended 4 meV lower, with a largest moment of 0.43 μB and a conductance along [10-1] of 0.621 per fΩ m². We then relaxed it once more, from that other start, with the final run's settings, and with each stage taking the last one's density. It then lay 5 meV below the first of those two states. The results are all at this last structure, where the other methods start from its moments, and take a start from larger ones only if it ends over 3 meV lower. Another magnetic order may be lower still.", "tests": "Our sums gave free electrons' exact conductance within 1% in one, two and three dimensions, but they can miscount at a node or a small gap, usually upwards, unless the mesh there is very fine. Several metals' bulk conductances are within about 1% of those that a second code, our DFT code, gave by another method, and CoSi's and CuAl2's within 3%. A finer mesh moved most tested bulks' by at most about 1%. In seven films, of Cu, Ru, Mo, NiAl, MoP, CoSi and NbAs, a cutoff of 600 eV, 5 Å more vacuum, denser k-points or a finer mesh for the bands moved r²SCAN's conductance by at most 1.1%, its excess energy by 0.4% and its work function by 0.03 eV (0.7%). ", "lab_check": "The conductance hasn't been checked against measurements. The work functions missed our check, on 24 clean faces of ten elements, in films of 1.5 nm or more, against Derry, Kern and Worth's recommended values (as arXiv:1902.07811 quotes them). On average r²SCAN's were 0.28 eV (5.9%) off, PBEsol's 0.20 eV (4.2%) and RPBE's 0.41 eV (8.7%), mostly too low, where our mark was 5%. Their changes between faces were 38 to 43% off, against a mark of 35%, though about 89% had the right sign.", "doubts": ["Some of these results are doubtful; see the notes after them."], "results": {"r²SCAN": {"ballistic_conductance_along": {"[10-1]": {"in_quanta_of_2e2_over_h_per_nm_of_width": 3.81, "per_area_of_the_cross_section_per_fOhm_m2": 0.617, "the_bulk's_per_fOhm_m2": 1.85, "over_the_bulk's": 0.334, "quanta_with_the_chemical_potential_shifted_by_eV": {"-0.2": 3.54, "-0.1": 3.2, "+0.1": 3.9, "+0.2": 4.19}, "percent_in_the_up_spin": 50, "conductivity_over_the_bulk's_if_all_states_had_one_lifetime": 0.18}, "[1-21]": {"in_quanta_of_2e2_over_h_per_nm_of_width": 3.79, "per_area_of_the_cross_section_per_fOhm_m2": 0.612, "the_bulk's_per_fOhm_m2": 1.86, "over_the_bulk's": 0.33, "quanta_with_the_chemical_potential_shifted_by_eV": {"-0.2": 3.62, "-0.1": 3.27, "+0.1": 3.9, "+0.2": 4.16}, "percent_in_the_up_spin": 50, "conductivity_over_the_bulk's_if_all_states_had_one_lifetime": 0.18}}, "density_of_states_at_the_chemical_potential_per_eV_and_atom_of_the_conductor": 0.996, "the_bulk's_density_of_states": 1.43, "work_function_eV": 3.57, "excess_energy_eV_per_atom": 1.18, "excess_energy_per_nominal_surface_J_m2": 2.48, "moments_in_the_atoms'_spheres_muB": {"least": -0.48, "most": 0.48, "sum": 0.0}}, "PBEsol": {"lengths_scaled_by": 0.9894, "ballistic_conductance_along": {"[10-1]": {"in_quanta_of_2e2_over_h_per_nm_of_width": 4.06, "per_area_of_the_cross_section_per_fOhm_m2": 0.664, "the_bulk's_per_fOhm_m2": 1.91, "over_the_bulk's": 0.347, "quanta_with_the_chemical_potential_shifted_by_eV": {"-0.2": 4.33, "-0.1": 3.94, "+0.1": 4.24, "+0.2": 4.8}, "conductivity_over_the_bulk's_if_all_states_had_one_lifetime": 0.194}, "[1-21]": {"in_quanta_of_2e2_over_h_per_nm_of_width": 4.06, "per_area_of_the_cross_section_per_fOhm_m2": 0.663, "the_bulk's_per_fOhm_m2": 1.93, "over_the_bulk's": 0.345, "quanta_with_the_chemical_potential_shifted_by_eV": {"-0.2": 4.4, "-0.1": 3.98, "+0.1": 4.2, "+0.2": 4.73}, "conductivity_over_the_bulk's_if_all_states_had_one_lifetime": 0.194}}, "density_of_states_at_the_chemical_potential_per_eV_and_atom_of_the_conductor": 0.996, "the_bulk's_density_of_states": 1.44, "work_function_eV": 3.76, "excess_energy_eV_per_atom": 1.228, "excess_energy_per_nominal_surface_J_m2": 2.63, "moments_in_the_atoms'_spheres_muB": "none"}, "RPBE": {"lengths_scaled_by": 1.0061, "ballistic_conductance_along": {"[10-1]": {"in_quanta_of_2e2_over_h_per_nm_of_width": 3.97, "per_area_of_the_cross_section_per_fOhm_m2": 0.638, "the_bulk's_per_fOhm_m2": 1.83, "over_the_bulk's": 0.348, "quanta_with_the_chemical_potential_shifted_by_eV": {"-0.2": 4.25, "-0.1": 3.74, "+0.1": 4.23, "+0.2": 4.93}, "conductivity_over_the_bulk's_if_all_states_had_one_lifetime": 0.197}, "[1-21]": {"in_quanta_of_2e2_over_h_per_nm_of_width": 3.97, "per_area_of_the_cross_section_per_fOhm_m2": 0.638, "the_bulk's_per_fOhm_m2": 1.85, "over_the_bulk's": 0.346, "quanta_with_the_chemical_potential_shifted_by_eV": {"-0.2": 4.28, "-0.1": 3.79, "+0.1": 4.2, "+0.2": 4.87}, "conductivity_over_the_bulk's_if_all_states_had_one_lifetime": 0.197}}, "density_of_states_at_the_chemical_potential_per_eV_and_atom_of_the_conductor": 1.05, "the_bulk's_density_of_states": 1.55, "work_function_eV": 3.48, "excess_energy_eV_per_atom": 1.052, "excess_energy_per_nominal_surface_J_m2": 2.18, "moments_in_the_atoms'_spheres_muB": "none"}, "PBEsol+SOC": {"lengths_scaled_by": 0.9894, "ballistic_conductance_along": {"[10-1]": {"in_quanta_of_2e2_over_h_per_nm_of_width": 4.07, "per_area_of_the_cross_section_per_fOhm_m2": 0.665, "the_bulk's_per_fOhm_m2": 1.91, "over_the_bulk's": 0.348, "quanta_with_the_chemical_potential_shifted_by_eV": {"-0.2": 4.24, "-0.1": 3.87, "+0.1": 4.25, "+0.2": 4.76}, "conductivity_over_the_bulk's_if_all_states_had_one_lifetime": 0.193}, "[1-21]": {"in_quanta_of_2e2_over_h_per_nm_of_width": 4.06, "per_area_of_the_cross_section_per_fOhm_m2": 0.664, "the_bulk's_per_fOhm_m2": 1.92, "over_the_bulk's": 0.345, "quanta_with_the_chemical_potential_shifted_by_eV": {"-0.2": 4.31, "-0.1": 3.92, "+0.1": 4.21, "+0.2": 4.68}, "conductivity_over_the_bulk's_if_all_states_had_one_lifetime": 0.193}}, "density_of_states_at_the_chemical_potential_per_eV_and_atom_of_the_conductor": 1.01, "the_bulk's_density_of_states": 1.45}}, "agreement_on_the_conductance_per_area": {"[10-1]": {"range_across_methods_as_percent_of_their_mean": 7, "it_is": "below the bulk's in every method"}, "[1-21]": {"range_across_methods_as_percent_of_their_mean": 8, "it_is": "below the bulk's in every method"}}, "inside_the_film": {"about": "In r²SCAN. The shares of the conductance along [10-1] weigh each state by its projections on the atoms' spheres, which favour d orbitals.", "layers": 5, "spacings_of_the_top_layers_in_the_bulk_and_here_A": [[0.958, 0.816], [0.958, 0.858], [0.958, 0.859]], "percent_of_the_conductance_by_layer_from_the_top": [["Nb", 21.9], ["Nb", 19.9], ["Nb", 16.5], ["Nb", 19.9], ["Nb", 21.9]]}, "structure_in_r²SCAN": {"repeat_A": [[4.695, 0.0, 0.0], [2.3475, 4.066, 0.0]], "currents'_directions": {"[10-1]": [1.0, 0.0, 0.0], "[1-21]": [0.0, -1.0, 0.0]}, "atoms_A": [["Nb", 2.347, 1.355, 7.726], ["Nb", 0.0, 0.0, 8.541], ["Nb", 4.695, 2.711, 9.4], ["Nb", 2.347, 1.355, 10.259], ["Nb", 0.0, 0.0, 11.074]], "their_moments_muB": [-0.48, -0.09, 0.0, 0.09, 0.48]}, "notes_on_the_results": {"doubts": ["It has moments in r²SCAN, unlike the bulk in these runs. r²SCAN tends to overestimate a metal's moments, so they may be too large or spurious.", "The methods differ by over half on the largest moment, which is part of their spread.", "In r²SCAN two starts ended in different states of the spins, and this is the lowest that we found."]}, "run_times": ["r²SCAN relaxation of a bulk crystal, in VASP, 2 runs (1 atoms): 17 to 34 s each on 16 vCPUs (AMD EPYC).", "r²SCAN bands of a bulk crystal, in VASP (1 atoms): 292 s on 16 vCPUs (Intel Xeon).", "PBEsol relaxation of a bulk crystal, in VASP, 2 runs (1 atoms): 4 to 11 s each on 16 vCPUs (AMD EPYC).", "PBEsol bands of a bulk crystal, in VASP (1 atoms): 96 s on 16 vCPUs (AMD EPYC).", "RPBE relaxation of a bulk crystal, in VASP, 2 runs (1 atoms): 6 to 15 s each on 16 vCPUs (AMD EPYC, Intel Xeon).", "RPBE bands of a bulk crystal, in VASP (1 atoms): 129 s on 16 vCPUs (AMD EPYC).", "PBEsol bands with spin–orbit coupling of a bulk crystal, in VASP (1 atoms): 426 s on 16 vCPUs (AMD EPYC).", "PBEsol relaxation of a film, in VASP, 2 runs (5 atoms): 58 to 424 s each on 16 vCPUs (Intel Xeon).", "r²SCAN relaxation of a film, in VASP (5 atoms): 177 s on 16 vCPUs (Intel Xeon).", "r²SCAN single point of a film, in VASP, 4 runs (5 atoms): 152 to 1,423 s each on 16 vCPUs (AMD EPYC, Intel Xeon).", "r²SCAN bands of a film, in VASP, 2 runs (5 atoms): 1,823 to 4,944 s each on 16 vCPUs (AMD EPYC, Intel Xeon).", "r²SCAN single point of a bulk crystal, in VASP (1 atoms): 42 s on 16 vCPUs (AMD EPYC).", "PBEsol bands of a film, in VASP, 2 runs (5 atoms): 788 to 1,456 s each on 16 vCPUs (AMD EPYC, Intel Xeon).", "PBEsol single point of a bulk crystal, in VASP (1 atoms): 18 s on 16 vCPUs (AMD EPYC).", "RPBE bands of a film, in VASP, 2 runs (5 atoms): 1,017 to 1,782 s each on 16 vCPUs (AMD EPYC, Intel Xeon).", "RPBE single point of a bulk crystal, in VASP (1 atoms): 16 s on 16 vCPUs (AMD EPYC).", "PBEsol bands with spin–orbit coupling of a film, in VASP, 2 runs (5 atoms): 3,271 to 3,570 s each on 16 vCPUs (Intel Xeon).", "r²SCAN relaxation and then bands of a film, in VASP (5 atoms): 5,140 s on 16 vCPUs (Intel Xeon).", "PBEsol single point of a film, in VASP (5 atoms): 152 s on 16 vCPUs (Intel Xeon).", "RPBE single point of a film, in VASP (5 atoms): 130 s on 16 vCPUs (Intel Xeon)."]}